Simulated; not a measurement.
{"film": "amorphous Ga–Zn oxide (Ga:Zn = 2:1)", "defect": "none", "method": "Plane-wave PAW DFT in VASP 6.6.1, with the potentials In_d, Ga_d_GW, Zn, O and H, at 450 eV, in a periodic amorphous cell of about 72 metal atoms, made self-consistent at the one k-point (¼, ¼, ¼). Each run begins with a rough one in PBEsol, which in a charged cell gives a BRMIX warning, as it starts from neutral atoms. Every run is a single point at a structure that r²SCAN relaxed in our DFT code, in a cell that a learned potential had quenched. The O K edge is the absorption of X-rays by one O's 1s electron, in the dipole approximation, as the mean of three polarisations. The cell is made self-consistent, without spin, with a whole 1s electron or half of one taken from that O and from the cell, in the meta-GGA r²SCAN or LAK. With that density held, the empty levels are found at four special k-points. A line's energy is its level, plus the cost in total energy of the whole hole in the same functional, plus one constant for each method, which puts crystalline ZnO's highest peak at 537.6 eV, the median of seven published spectra, which span 1.1 eV. Lines are Gaussians, 1 eV wide at half height, and there are no vibrations or excitations of a second electron. Everything is for 528 to 548 eV. The edge is where the cross-section first reaches 0.25 Mb, the mean energy is weighted by it, and a peak is a maximum that stands out by 3% of the highest. An initial-state shift is the depth of r²SCAN's 1s level with no hole, less the mean in the perfect cell. The O were drawn at random. In, Ga and Zn count as bonded to O within 2.65, 2.35 and 2.5 Å, and to H within 2.45, 2.2 and 2.25, and H to O within 1.3.", "film's_making": "The film is modelled by 8 cubic, periodic and stoichiometric cells of 168 atoms, with no surface and no hydrogen of their own. A learned potential cooled each from a melt, at 10 K/ps from 1,900 to 700 K, at no pressure. r²SCAN relaxed the cells to zero pressure, though a cube keeps a shear stress of about 1 GPa, and aged them: it put a vacancy (neutral, and +2) or a proton at each O, or a hydride beside each metal atom, relaxed, undid that and relaxed again, and kept any form that was over 0.04 eV lower with no O–O or metal–metal bond. A wider search can still find lower ones. A sputtered or ALD film isn't made so, and its structure may differ.", "known_errors": "At three sites in r²SCAN with a whole hole, a 3×3×3 mesh in place of the four k-points changed the cross-section by 1% on average, and moved the edge and peaks by at most 0.1 eV, though a faint peak can come or go. No larger cell was tried, and no second code has repeated a spectrum.", "lab_check": "Six measured peaks of crystalline β-Ga₂O₃, In₂O₃ and Mg(OH)₂ were compared with our nearest ones. On the scale that we had fixed beforehand, from the highest peaks of ZnO and MgO, r²SCAN's with a whole hole were 1.0 eV off on average, or 30% of the peaks' spacing, which misses our bar of 15%. That matched different peaks of MgO, so after seeing the spectra we set the scale here on ZnO alone. On it the miss is 0.5 eV (15%) with a whole hole in either functional, which is no fresh test. Half a hole does as well on the oxides, but gives no separate first peak in the hydroxide. The heights weren't checked, and we found no measured spectrum of a film like these or of a defect.", "summary_of": "O K edges", "density_g/cm³": 5.08, "cells": 8, "the edge of an O drawn at random, in eV": {"values": 64, "mean": {"r²SCAN, whole hole": 532.7, "r²SCAN, half a hole": 532.76, "LAK, whole hole": 532.62}, "standard_deviation": {"r²SCAN, whole hole": 0.38, "r²SCAN, half a hole": 0.43, "LAK, whole hole": 0.4}, "least": {"r²SCAN, whole hole": 531.85, "r²SCAN, half a hole": 531.74, "LAK, whole hole": 531.66}, "most": {"r²SCAN, whole hole": 533.47, "r²SCAN, half a hole": 533.59, "LAK, whole hole": 533.36}, "mean_by_the_atom's_neighbours,_or_for_a_hydroxyl's_H_by_its_O's": {"Ga2Zn (30 values)": {"r²SCAN, whole hole": 532.67, "r²SCAN, half a hole": 532.75, "LAK, whole hole": 532.6}, "Ga2Zn2 (4 values)": {"r²SCAN, whole hole": 532.86, "r²SCAN, half a hole": 532.86, "LAK, whole hole": 532.76}, "Ga3 (18 values)": {"r²SCAN, whole hole": 533.03, "r²SCAN, half a hole": 533.11, "LAK, whole hole": 532.97}, "GaZn2 (7 values)": {"r²SCAN, whole hole": 532.05, "r²SCAN, half a hole": 532.02, "LAK, whole hole": 531.94}, "GaZn3 (4 values)": {"r²SCAN, whole hole": 532.65, "r²SCAN, half a hole": 532.6, "LAK, whole hole": 532.53}}}, "the mean energy of an O drawn at random, in eV": {"values": 64, "mean": {"r²SCAN, whole hole": 538.77, "r²SCAN, half a hole": 539.22, "LAK, whole hole": 538.72}, "standard_deviation": {"r²SCAN, whole hole": 0.2, "r²SCAN, half a hole": 0.22, "LAK, whole hole": 0.2}, "least": {"r²SCAN, whole hole": 538.37, "r²SCAN, half a hole": 538.75, "LAK, whole hole": 538.29}, "most": {"r²SCAN, whole hole": 539.25, "r²SCAN, half a hole": 539.73, "LAK, whole hole": 539.23}, "mean_by_the_atom's_neighbours,_or_for_a_hydroxyl's_H_by_its_O's": {"Ga2Zn (30 values)": {"r²SCAN, whole hole": 538.74, "r²SCAN, half a hole": 539.19, "LAK, whole hole": 538.7}, "Ga2Zn2 (4 values)": {"r²SCAN, whole hole": 538.76, "r²SCAN, half a hole": 539.2, "LAK, whole hole": 538.73}, "Ga3 (18 values)": {"r²SCAN, whole hole": 538.85, "r²SCAN, half a hole": 539.36, "LAK, whole hole": 538.82}, "GaZn2 (7 values)": {"r²SCAN, whole hole": 538.68, "r²SCAN, half a hole": 539.06, "LAK, whole hole": 538.62}, "GaZn3 (4 values)": {"r²SCAN, whole hole": 538.64, "r²SCAN, half a hole": 539.04, "LAK, whole hole": 538.58}}}, "film's_spectrum,_as_the_mean_of_64_O": {"cross-section_in_Mb_at_every_0.5_eV_from_528_eV": {"r²SCAN, whole hole": "0.00 0.00 0.00 0.00 0.00 0.00 0.01 0.03 0.09 0.20 0.39 0.65 0.90 1.06 1.08 1.02 0.95 0.92 0.89 0.87 0.84 0.79 0.72 0.66 0.60 0.55 0.51 0.48 0.44 0.41 0.38 0.37 0.36 0.35 0.35 0.34 0.34 0.34 0.35 0.35 0.35", "r²SCAN, half a hole": "0.00 0.00 0.00 0.00 0.00 0.00 0.02 0.05 0.11 0.20 0.33 0.49 0.68 0.85 0.97 1.02 1.03 1.02 1.03 1.06 1.06 1.02 0.95 0.89 0.82 0.75 0.70 0.64 0.59 0.54 0.49 0.47 0.45 0.44 0.42 0.41 0.41 0.40 0.40 0.40 0.40", "LAK, whole hole": "0.00 0.00 0.00 0.00 0.00 0.00 0.01 0.04 0.10 0.22 0.42 0.67 0.90 1.03 1.06 0.99 0.93 0.89 0.86 0.84 0.80 0.74 0.68 0.62 0.57 0.53 0.49 0.46 0.43 0.40 0.38 0.36 0.35 0.35 0.34 0.34 0.34 0.34 0.34 0.34 0.35"}, "peaks_in_eV_(and_Mb)": {"r²SCAN, whole hole": "534.8 (1.09)", "r²SCAN, half a hole": "537.8 (1.07)", "LAK, whole hole": "534.8 (1.06)"}, "edge_eV": {"r²SCAN, whole hole": 532.66, "r²SCAN, half a hole": 532.71, "LAK, whole hole": 532.58}, "mean_energy_eV": {"r²SCAN, whole hole": 538.77, "r²SCAN, half a hole": 539.22, "LAK, whole hole": 538.73}}}